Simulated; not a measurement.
{"film": "amorphous HfAl₂O₅", "gas": "Ne", "method": "Plane-wave PAW DFT in VASP 6.6.1, at Γ, in fixed periodic cells with one neutral molecule or atom of the gas. The learned potential PET-MAD-S 1.6, with D3, proposed the sites and paths, and chose the optimiser's steps. Any structure here was then relaxed on r²SCAN+rVV10's own forces, with a cutoff of 400 eV and VASP's standard PAW datasets for most non-metals. Those settings also gave the vibrations, and leave multiple bonds such as N₂'s about 1% too long. Energies are single points at those structures, with more accurate datasets and a cutoff of 600 eV, in r²SCAN+rVV10, rev-vdW-DF2, PBE0-D3(BJ) and r²SCAN. The last lacks long-range dispersion, and any of them may prefer another site or path than the first's. Spin is assumed to be absent. Energies have no zero-point or thermal term, unless they say so.", "cells": "The film is modelled by 6 periodic cells, with no surface, which were chosen from 8 for a low energy and a wide gap. First the learned potential PET-MAD-S 1.6 quenched them from the melt at a median of about 70 K/ps, with springs to keep hot anions from pairing. r²SCAN, in an earlier build of our DFT code, then aged each by keeping whichever of over 100 local disturbances lowered it, and r²SCAN+rVV10 relaxed it to zero stress. This case tried 5 of them, with their atoms relaxed again in VASP.", "check_against_measurements": "This case has no verdict of its own. r²SCAN+rVV10's medians, with zero-point energy, were compared with measurements by marks that were set beforehand. For He, Ne, H₂, O₂, Ar and N₂ in plain, melt-quenched amorphous SiO₂ they're 0.07 eV from silica glass's heats of solution on average, and five bind too strongly. That passes the mark of 0.1 eV, but is 64% of their mean size, so it shows little more than that they're small. SiO₂ of ordinary density that was built by bond switching does the same.", "known_errors": "These are in r²SCAN+rVV10, with percentages of the values' mean size. A case's cells scatter by 0.12 eV (33%) on average, as a standard deviation, so a median of five is itself rough. In cells of 22 films, nearly all of light elements, eight k-points, relaxing at the final settings, or single points in a second code (our DFT code) each moved the value by at most 0.006 eV (under 2%) on average, as did eight copies of the cell with one molecule, in the learned potential. A harder search from another seed found a site more than 0.05 eV lower in 1 of 30 cells, by 0.38 eV (57% of that one).", "film_alone": {"atoms_in_a_cell": {"Al": 28, "Hf": 14, "O": 70}, "density_g_per_cm3": 5.81, "median_gap_at_Γ_eV": {"r²SCAN+rVV10": 4.54, "rev-vdW-DF2": 3.98, "PBE0-D3(BJ)": 6.43, "r²SCAN": 4.63}}, "definitions": "A cell's energy of solution is that of moving one molecule or atom from the vacuum to the lowest site found in that cell, and is negative where it binds. The gas has to stay whole, with no new covalent bond, though it may bind to a metal's ion, and H₂O, NH₃, HF and H₂ to any cation. The potential relaxed it from dozens of starts in each cell, and r²SCAN+rVV10 from the lowest few of those. A real film also has rare sites that cells so small lack, which could hold the first of a gas more tightly. The gas's vibrations are harmonic, with the film held. One whose force constant is negative or under 0.05 eV/Å² is listed as soft, and is raised to that wherever it's used. The film's strain energy is that of its atoms as they stand, with the gas taken away, minus the relaxed film's. Two of the film's atoms count as bonded up to 0.33 Å beyond their covalent radii's sum, but not a metal to a metal, Si or Ge, nor two cations that only share an edge. A bond is listed as broken or made only if their distance also changes by more than 0.5 Å.", "cells_with_a_value": 5, "median_energy_of_solution_eV": {"r²SCAN+rVV10": 0.48, "rev-vdW-DF2": 0.7, "PBE0-D3(BJ)": 0.65, "r²SCAN": 0.63}, "methods_with_dispersion_agree": {"on_the_sign": true, "spread_eV": 0.22, "as_a_percent_of_r²SCAN+rVV10's": 46}, "r²SCAN+rVV10's_median_with_the_gas's_zero-point_energy_eV": 0.52, "by_cell": {"cell 1": {"energy_above_the_free_gas_eV": {"r²SCAN+rVV10": 0.65, "rev-vdW-DF2": 0.94, "PBE0-D3(BJ)": 0.76, "r²SCAN": 0.79}, "r²SCAN+rVV10": {"zero-point_energy_above_the_free_gas's_eV": 0.04, "gas's_wavenumbers_per_cm": [170, 200, 270], "nearest_contacts_Å": "Ne···O 2.37, Ne···O 2.46, Ne···O 2.47, Ne···O 2.52, Ne···O 2.53, Ne···Hf 2.90", "gas's_Bader_charge": -0.06, "from_its_centre_to_the_untouched_film's_nearest_atom_Å": 2.23, "film's_largest_move_Å": "O 0.24", "film's_strain_energy_eV": 0.17, "film's_bonds_changed": "none", "film's_atoms_within_4_Å_of_that_centre": "O -0.79 2.09 -0.79; O 0.27 -1.57 -1.87; O -1.69 -0.94 1.53; O 0.97 -1.89 1.36; O 2.14 1.26 0.48; Hf 1.82 -2.17 -0.62; O 0.80 1.03 -2.60; Al 0.90 2.35 -1.48; O -0.09 1.42 2.62; Al -2.46 1.59 -0.86; Hf 1.74 0.82 2.43; Al -2.80 -1.50 0.18; Al -0.67 -2.66 1.63; Al -1.01 -2.75 -1.51; O -1.61 -2.89 0.14; Hf -1.87 0.65 2.66; O 2.64 -0.61 -2.02; Al 1.04 -0.60 -3.16; O -2.73 1.81 1.19; O -3.48 0.15 -0.37; O 3.37 -1.25 0.34; O -2.68 -1.82 -1.72; Hf 3.75 0.65 -0.52; Al -1.20 3.78 -0.32"}}, "cell 2": {"energy_above_the_free_gas_eV": {"r²SCAN+rVV10": 0.48, "rev-vdW-DF2": 0.71, "PBE0-D3(BJ)": 0.65, "r²SCAN": 0.63}, "r²SCAN+rVV10": {"zero-point_energy_above_the_free_gas's_eV": 0.04, "gas's_wavenumbers_per_cm": [140, 210, 280], "nearest_contacts_Å": "Ne···O 2.45, Ne···O 2.51, Ne···O 2.52, Ne···O 2.61, Ne···O 2.64, Ne···Al 2.66", "gas's_Bader_charge": -0.06, "from_its_centre_to_the_untouched_film's_nearest_atom_Å": 2.37, "film's_largest_move_Å": "O 0.15", "film's_strain_energy_eV": 0.08, "film's_bonds_changed": "none", "film's_atoms_within_4_Å_of_that_centre": "O 2.07 -1.29 0.20; O 1.86 1.53 -0.71; O -1.43 0.77 -1.93; O -2.48 -0.82 -0.02; O -1.68 1.37 1.50; Al -1.69 -1.49 1.41; O -0.05 -1.73 2.03; Al -1.93 -0.90 -1.69; O 1.44 0.66 2.27; Al -0.10 1.61 2.40; Al 2.81 0.09 -0.66; O -0.77 -2.14 -1.91; Al 1.76 -1.20 2.10; Hf -2.33 2.04 -0.41; O -0.74 3.15 -0.40; Al -0.30 1.19 -3.20; Al 1.93 -3.03 -0.03; Hf 1.08 3.27 -1.11; O 0.81 -0.21 -3.55; O 0.31 -3.86 0.03; O 3.13 -0.22 -2.34; O -2.63 -0.94 2.76; Al 0.40 -2.18 -3.28; O -2.00 -3.19 1.21; O -0.87 0.79 3.80"}}, "cell 3": {"energy_above_the_free_gas_eV": {"r²SCAN+rVV10": 0.45, "rev-vdW-DF2": 0.65, "PBE0-D3(BJ)": 0.65, "r²SCAN": 0.61}, "r²SCAN+rVV10": {"zero-point_energy_above_the_free_gas's_eV": 0.04, "gas's_wavenumbers_per_cm": [180, 210, 240], "nearest_contacts_Å": "Ne···O 2.46, Ne···O 2.47, Ne···O 2.59, Ne···O 2.60, Ne···Hf 2.63, Ne···O 2.67", "gas's_Bader_charge": -0.05, "from_its_centre_to_the_untouched_film's_nearest_atom_Å": 2.3, "film's_largest_move_Å": "O 0.16", "film's_strain_energy_eV": 0.1, "film's_bonds_changed": "none", "film's_atoms_within_4_Å_of_that_centre": "O -1.33 0.51 2.00; O -0.83 -1.80 -1.49; O 0.13 1.93 -1.72; O 2.30 0.95 0.75; Hf 0.98 2.44 0.03; O 1.06 -1.14 2.16; O 2.07 -1.70 -0.43; O 1.51 -0.14 -2.27; O -1.24 2.53 0.18; Al -2.08 -1.94 -0.25; Al 0.95 -1.87 -1.96; O -2.95 -0.39 -0.47; Al -0.65 -1.31 2.67; O -1.89 -2.03 1.59; Al -1.64 2.25 -1.56; O 0.66 2.45 2.07; Hf -3.00 1.02 1.01; Al 2.11 -2.31 1.25; Hf 3.20 0.04 -1.14; Al 2.49 0.13 2.31; Al -0.16 1.23 3.20; Al 0.67 1.09 -3.24; O 2.83 2.24 -1.03; O -2.16 1.19 -2.87; O 0.85 -3.64 1.41"}}, "cell 4": {"energy_above_the_free_gas_eV": {"r²SCAN+rVV10": 0.51, "rev-vdW-DF2": 0.7, "PBE0-D3(BJ)": 0.67, "r²SCAN": 0.66}, "r²SCAN+rVV10": {"zero-point_energy_above_the_free_gas's_eV": 0.04, "gas's_wavenumbers_per_cm": [130, 200, 270], "nearest_contacts_Å": "Ne···O 2.41, Ne···O 2.45, Ne···O 2.50, Ne···O 2.60, Ne···Al 2.62, Ne···O 2.69", "gas's_Bader_charge": -0.05, "from_its_centre_to_the_untouched_film's_nearest_atom_Å": 2.25, "film's_largest_move_Å": "O 0.17", "film's_strain_energy_eV": 0.1, "film's_bonds_changed": "none", "film's_atoms_within_4_Å_of_that_centre": "O 0.85 -1.51 1.68; O -1.07 2.18 0.38; O 0.57 1.41 -1.99; O -1.97 -1.70 -0.03; Al 0.21 -0.23 -2.60; O 0.46 -1.85 -1.89; O 1.93 1.58 1.18; Al -0.81 2.39 -1.34; O -1.53 -0.51 -2.53; Al -1.31 -2.19 -1.64; Al 0.31 2.53 1.66; Hf -0.71 -2.79 1.25; O 0.25 1.21 2.93; Hf 1.95 0.01 2.51; O 3.28 -0.91 1.02; Al 2.39 -2.55 1.28; O -1.97 -1.79 2.63; Al -2.31 2.71 1.54; Al 3.67 -1.06 -0.76; O 2.76 -2.70 -0.54; O -2.30 2.13 -2.36; Al 3.34 2.06 0.25; O -3.83 -0.03 -1.10"}}, "cell 5": {"energy_above_the_free_gas_eV": {"r²SCAN+rVV10": 0.18, "rev-vdW-DF2": 0.37, "PBE0-D3(BJ)": 0.33, "r²SCAN": 0.33}, "r²SCAN+rVV10": {"zero-point_energy_above_the_free_gas's_eV": 0.03, "gas's_wavenumbers_per_cm": [70, 190, 220], "nearest_contacts_Å": "Ne···O 2.54, Ne···O 2.55, Ne···O 2.62, Ne···O 2.63, Ne···O 2.75, Ne···Al 2.87", "gas's_Bader_charge": -0.04, "from_its_centre_to_the_untouched_film's_nearest_atom_Å": 2.43, "film's_largest_move_Å": "O 0.13", "film's_strain_energy_eV": 0.06, "film's_bonds_changed": "none", "film's_atoms_within_4_Å_of_that_centre": "O 1.36 2.09 0.51; O -2.05 1.20 0.93; O 2.29 -1.09 -0.67; O -0.31 -1.70 -1.98; O -1.74 -2.06 0.57; Al -2.61 -0.57 1.05; O 0.88 -2.03 1.85; O 1.48 1.51 -2.13; Hf 1.60 -1.15 -2.45; Al 2.08 -2.34 0.50; O -0.83 2.74 -1.47; Al -2.16 2.37 -0.40; O -1.92 -0.41 2.72; Al -0.72 -2.72 1.90; Hf 1.90 1.67 2.27; Al -1.64 1.31 2.69; O -0.03 1.97 2.92; Hf -1.17 -3.34 -1.16; O 0.93 -3.60 -0.36; Hf 1.10 3.48 -0.81; Hf -0.07 1.93 -3.36; O -1.84 0.76 -3.37; O 0.46 -0.11 -3.93; O -3.46 1.51 -1.29"}}}, "run_times": ["r²SCAN+rVV10 relaxation and vibrations of the free gas, in VASP (1 atoms): 50 s on 16 vCPUs (AMD EPYC).", "single points in r²SCAN+rVV10, then rev-vdW-DF2, then r²SCAN, then PBE0-D3(BJ), in VASP, 16 runs (1 to 113 atoms): 209 to 3,102 s each on 16 vCPUs (AMD EPYC, Intel Xeon).", "r²SCAN+rVV10 relaxation of the film alone, in VASP, 10 runs (112 atoms): 220 to 719 s each on 16 vCPUs (AMD EPYC).", "the search for sites and paths with the learned potential PET-MAD-S 1.6, 5 runs (113 atoms): 935 to 4,295 s each on 16 vCPUs (AMD EPYC, Intel Xeon).", "r²SCAN+rVV10 relaxation of the gas at a site, in VASP, 15 runs (113 atoms): 155 to 498 s each on 16 vCPUs (AMD EPYC, Intel Xeon).", "r²SCAN+rVV10 search for the saddle at a top, in VASP, 25 runs (113 atoms): 406 to 1,765 s each on 16 vCPUs (AMD EPYC, Intel Xeon).", "r²SCAN+rVV10 relaxations from both sides of the highest top, in VASP, 5 runs (113 atoms): 1,037 to 2,476 s each on 16 vCPUs (AMD EPYC, Intel Xeon).", "single points in r²SCAN+rVV10, in VASP, 10 runs (112 atoms): 252 to 640 s each on 16 vCPUs (AMD EPYC, Intel Xeon).", "r²SCAN+rVV10 vibrations of the gas in the held film, in VASP, 10 runs (113 atoms): 383 to 710 s each on 16 vCPUs (AMD EPYC, Intel Xeon)."]}